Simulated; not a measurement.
{"formula": "Gd2CBr", "space_group": "P6_3/mmc", "property": "optical response and colour of a metal", "method": {"name": "r²SCAN", "program": "dft", "known_error": "In our tests on 21 metals, its reflectance near 633 nm missed the measured one by 4 percentage points in the median, but by 19 to 28 in copper, TiN and AuAl₂, and in an earlier test by 38 in VN."}, "notes": ["The spectrum is that of independent particles, without local fields or spin–orbit coupling. The free electrons' damping isn't calculated, but taken as 0.1 eV. The transitions between bands are smeared by 0.1 eV, and their lifetimes, which would smooth peaks and dips, are left out.", "A reflectance is a flat surface's at normal incidence, and the colour is that of its mirror reflection in daylight. They and ε are means over polarisations. The film is free-standing and has that mean ε, and the sunlight is AM1.5G. The sphere is far smaller than the wavelength, and a value for a range is a mean over photon energy. The dip is the lowest clear local minimum from 390 to 750 nm, and its place is only rough.", "These are the figures of the magnetic order that is given, and can change much with that order. The plasma energy and colour can be far off if the moments are false. r²SCAN misplaces the f levels of Gd, so the transitions from or to them are unreliable.", "The lowest plasmon is taken as the first energy at which ε₁ rises through zero with an ε₂ under 2, or under 5 if that zero is sharp. The strongest peak of energy loss can lie far higher. Over 8 eV ε₁ often grazes zero, so the plasmon can be many eV wide, and another zero could have counted. Its energy hasn't been tested against measurement.", "The remaining notes are on the crystal's structure and ground state.", "r²SCAN can choose the wrong magnetic order in a metal."], "values": {"unscreened_plasma_energy_of_free_electrons_eV": 2.3, "least_unscreened_plasma_energy_over_polarisations_eV": 1.2, "polarisation_of_plasmon_and_onset": "across c", "lowest_plasmon_eV": 15.81, "interband_onset_eV": null, "reflectance_percent": {"450 nm": 29, "550 nm": 22, "633 nm": 23, "650 nm": 23}, "permittivity_at_633_nm": {"ε1": 4.9, "ε2": 4.2}, "dip_in_reflectance": {"wavelength_nm": 540, "reflectance_percent": 22}, "interband_ε2": {"0.5 eV": 12, "0.75 eV": 12, "1 eV": 14, "1.25 eV": 11, "1.5 eV": 5.5, "2 eV": 4.2, "3 eV": 7.9, "5 eV": 5.1}, "colour_CIELAB": {"L*": 55, "a*": 5, "b*": -9, "C*": 10}, "sunlight_absorbed_by_an_opaque_piece_percent": 67, "daylight_through_a_10_nm_film_percent": 65, "width_of_hyperbolic_range_eV": 0.0, "absorption_of_a_small_sphere_in_water_um2_per_um3": {"400 to 700 nm": 11, "700 to 1350 nm": 11}, "mean_interband_ε2_from_800_to_2500_nm": 11}, "structure": {"cell": {"a": 3.733, "c": 14.295}, "sites": [["Gd", "4f", "1/3", "2/3", 0.5899], ["C", "2a", 0, 0, 0], ["Br", "2c", "1/3", "2/3", 0.25]], "relaxed_in": "r²SCAN", "starting_structure": "a calculated one from the Materials Project"}, "ground_state": {"method": "r²SCAN", "program": "dft", "energy_above_hull_meV_per_atom": 0, "magnetic_order": "ferromagnetic"}, "notes_on_the_results": {"notes": ["The free electrons' plasma energy is 2.30 eV (2.7 across c and 1.2 along c). The plasmon is given for light polarised across c, where the crystal conducts best. That polarisation's ε₁ first rises through zero at 0.70 eV, but with an ε₂ of 16 that is too damped to count as a plasmon. The lowest zero that is sharp, or has little loss, is the plasmon at 15.81 eV.", "Up to 8 eV, the mean ε₂ of the transitions between bands has local peaks of 15 at 1.1 eV and 8.5 at 3.4 eV. For light polarised across c, the ε₂ of the transitions between bands is already over 1 at 0.3 eV, the lowest energy that is looked at, so no onset is given. A clear window, in which it stays under 1 just above the plasmon, is looked for only where the plasmon lies under 5 eV.", "At 633 nm, depending on the polarisation, it reflects 21% across c and 27% along c, a contrast of 6 points.", "Between 0.5 and 5 eV, a small sphere of it in water absorbs with its most prominent peak at 1.63 eV, where its cross-section for each volume is 17 μm² per μm³ and ε is −0.22 + 5.4i for the polarisation that absorbs most. By 5 eV that cross-section has risen further, to 42. The sphere's plasmon needs ε₁ near −3.5 and a small ε₂.", "From 1.12 eV to 1.65 eV, ε₁ is negative for one polarisation and positive for another, and that is the widest of several such stretches. But to count as hyperbolic it has to be larger in size than ε₂ in both, and no such range is 0.05 eV wide. Within that stretch it comes nearest at 1.32 eV, where ε is −5.0 + 10i across c and 5.8 + 6.1i along c."]}, "run_times": {"this_property": ["r²SCAN single point with independent-particle optics (8 atoms, 676 k-points, 98 empty bands, spin-polarised): 35 min on 4 vCPUs (AMD EPYC)."]}}